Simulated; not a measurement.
{"formula": "Na2SiO3", "space_group": "Cmc2_1", "property": "spin–orbit splittings at the band edges", "method": {"name": "r²SCAN with spin–orbit coupling", "program": "dft", "known_error": "In our tests on 11 semiconductors with no atom heavier than tellurium, r²SCAN's split-off energies were typically 5% under the measured ones (in Carrier and Wei, arXiv:cond-mat/0403409), while its gaps are usually too narrow, and its spin splittings have had only one test against measurement (Sakano et al., arXiv:1205.3005)."}, "notes": ["The bands, and so the gap, were made self-consistent with spin–orbit coupling, with no atom moved.", "Coordinates of k are in the reciprocal axes of the conventional cell.", "The remaining notes are on the crystal's structure and ground state.", "The gap in r²SCAN is typically 20 to 30% too narrow, by our tests."], "structure": {"cell": {"a": 10.514, "b": 6.064, "c": 4.795}, "sites": [["Na", "8b", 0.1654, 0.1616, 0], ["Si", "4a", 0, 0.3418, 0.4611], ["O", "4a", 0, 0.4138, 0.1223], ["O", "8b", 0.1299, 0.2116, 0.5179]], "relaxed_in": "r²SCAN", "starting_structure": "a measured one from the Crystallography Open Database"}, "values": {"r²SCAN_gap_without_the_coupling_eV": 4.64, "r²SCAN_gap_with_the_coupling_eV": 4.64, "valence_top_at": "zone-boundary point k = (0, 0, 0.5)", "conduction_bottom_at": "Γ", "valence_spin_splitting_meV": 0, "conduction_spin_splitting_meV": 0, "conduction_spin_splitting_coefficient_α_eV_Å": "under 0.05"}, "ground_state": {"method": "r²SCAN", "program": "dft", "energy_above_hull_meV_per_atom": 0, "magnetic_order": "none"}, "notes_on_the_results": {"notes": ["Without the coupling, neither edge is a threefold level that lies clear of the other bands, so no split-off energy is given.", "Spins at the valence edge: the band's two branches lie within 1 meV of each other. At the zone-boundary point k = (0, 0, 0.5) the level is fourfold, or nearly, so no one linear coefficient describes it.", "Spins at the conduction edge: the band's two branches lie within 1 meV of each other. Near Γ they have no splitting that is linear in k, or one with a coefficient under 0.05 eV Å."]}, "run_times": {"this_property": ["r²SCAN+SOC single point with band energies (12 atoms, 72 k-points, with a search for the band edges over many further k-points): 13 s on 16 vCPUs (AMD EPYC)."]}}